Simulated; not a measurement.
{"formula": "B2Cl4", "space_group": "Pbca", "property": "refractive index and optical absorption", "method": {"name": "r²SCAN+rVV10 by independent particles, moved to HSE06's gap, without excitons, local fields, phonons or spin–orbit coupling", "program": "dft", "known_error": "In our tests on three crystals of molecules or rare-gas atoms the refractive index was 6 to 9% too high, partly because their relaxed cells are denser than the measured ones."}, "notes": ["Local fields, which are strong in a molecule or a molecular ion, would lower the index most along its bonds, and can halve the birefringence.", "The onsets rest on HSE06's gap, which is too narrow in such crystals, and leave out excitons, which lower a real edge and so take back much of that error, or reverse it. In our two tests, that gap lay 0.3 and 0.4 eV above the measured edge of absorption.", "The remaining notes are on the crystal's structure and ground state.", "In a crystal of molecules, the gap in r²SCAN+rVV10 was typically 35 to 45% narrower than by G₀W₀ in our tests."], "values": {"refractive_index_at_long_wavelengths": 1.75, "electronic_permittivity": 3.05, "refractive_index_at_589_nm": 1.78, "refractive_index_at_589_nm_by_polarisation": {"along a": 1.72, "along b": 1.75, "along c": 1.88}, "birefringence_at_long_wavelengths": 0.146, "birefringence_at_589_nm": 0.153, "abbe_number": 28, "onset_of_direct_absorption_at_1_per_μm_eV": 4.12, "onset_above_band_gap_eV": 0.12, "onset_of_direct_absorption_at_10_per_μm_eV": 4.52, "direct_absorption_at_589_nm_per_μm": 0, "efficiency_of_an_ideal_solar_cell_0.5_μm_thick_by_direct_absorption_percent": 0.0}, "structure": {"cell": {"a": 6.164, "b": 7.501, "c": 11.866}, "sites": [["B", "8c", 0.1145, 0.0582, 0.0161], ["Cl", "8c", 0.2303, 0.0487, 0.1497], ["Cl", "8c", 0.2406, 0.1887, 0.9118]], "relaxed_in": "r²SCAN+rVV10", "starting_structure": "a measured one from the Crystallography Open Database"}, "ground_state": {"method": "r²SCAN+rVV10", "program": "dft", "energy_above_hull_meV_per_atom": 107, "magnetic_order": "none"}, "notes_on_the_results": {"notes": ["Every transition is moved up by 0.86 eV, which makes the least direct gap 4.00 eV, as in HSE06. That is also its band gap.", "The transition across r²SCAN+rVV10's least direct gap, at Γ, is forbidden or nearly so: its Kane energy 2|p|²/m is under 0.01 eV. The first transition at that point whose mean Kane energy is 1 eV or more lies 1.94 eV higher.", "Some polarisation reaches 1 per μm at 4.11 eV, and at 4.50 eV all of them do, a spread of 0.40 eV. By axis, it is first reached at 4.11 eV along a, 4.29 eV along b and 4.50 eV along c.", "Up to 11 eV, the mean ε₂, smoothed by 0.1 eV, has peaks of 1.6 at 5.4 eV, 2.9 at 6.1 eV, 0.53 at 7.5 eV and 4.8 at 8.6 eV."]}, "run_times": {"this_property": ["HSE06 single point with band energies (24 atoms, 12 k-points, bands at 6 k-points): 23 s on 16 vCPUs (AMD EPYC).", "r²SCAN+rVV10 single point with independent-particle optics (24 atoms, 36 k-points, 18-point k-mesh for the optics, 170 bands, k·p interpolation between the k-points): 39 s on 4 vCPUs (AMD EPYC).", "r²SCAN+rVV10 single point with independent-particle optics (24 atoms, 36 k-points, 1 k-point for the optics, 46 empty bands): 41 s on 4 vCPUs (AMD EPYC).", "Together these used 11 vCPU-minutes."]}}